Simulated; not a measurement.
{"formula": "Ca2AgP", "space_group": "P2_1/m", "property": "spin–orbit splittings at the band edges", "method": {"name": "r²SCAN with spin–orbit coupling", "program": "dft", "known_error": "In our tests on 11 semiconductors with no atom heavier than tellurium, r²SCAN's split-off energies were typically 5% under the measured ones (in Carrier and Wei, arXiv:cond-mat/0403409), while its gaps are usually too narrow, and its spin splittings have had only one test against measurement (Sakano et al., arXiv:1205.3005)."}, "notes": ["The bands, and so the gap, were made self-consistent with spin–orbit coupling, with no atom moved.", "The crystal has an inversion, which with time reversal keeps every level twofold, so no band's spins are split.", "Coordinates of k are in the reciprocal axes of the conventional cell."], "caution": "The crystal's structure or ground state is in some doubt; see the notes after the results.", "values": {"r²SCAN_gap_without_the_coupling_eV": 0.32, "r²SCAN_gap_with_the_coupling_eV": 0.31, "valence_top_at": "near k = (0.57, 0, −0.28)", "conduction_bottom_at": "near k = (0.13, 0, 0.43)", "valence_spin_splitting_meV": 0, "valence_spin_splitting_coefficient_α_eV_Å": 0, "conduction_spin_splitting_meV": 0, "conduction_spin_splitting_coefficient_α_eV_Å": 0}, "structure": {"cell": {"a": 5.964, "b": 4.347, "c": 7.886, "beta": 110.04}, "sites": [["Ca", "2e", 0.2104, 0.25, 0.4296], ["Ca", "2e", 0.2293, 0.25, 0.9306], ["Ag", "2e", 0.6581, 0.25, 0.7833], ["P", "2e", 0.6672, 0.25, 0.2936]], "relaxed_in": "r²SCAN", "starting_structure": "a calculated one from the Open Quantum Materials Database"}, "ground_state": {"method": "r²SCAN", "program": "dft", "energy_above_hull_meV_per_atom": 105, "magnetic_order": "none"}, "notes_on_the_results": {"notes": ["Without the coupling, neither edge is a threefold level that lies clear of the other bands, so no split-off energy is given.", "The remaining notes are on the crystal's structure and ground state.", "In r²SCAN, a gap as narrow as this crystal's is often half the real one, or less."]}, "run_times": {"this_property": ["r²SCAN+SOC single point with band energies (8 atoms, 72 k-points, with a search for the band edges over many further k-points): 10 s on 16 vCPUs (AMD EPYC)."]}}